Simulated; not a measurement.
{"formula": "CuF3", "space_group": "C2/m", "property": "refractive index and optical absorption", "method": {"name": "r²SCAN+rVV10 by independent particles, moved to HSE06's gap, without excitons, local fields, phonons or spin–orbit coupling", "program": "dft", "known_error": "We have no test on magnets, and in our tests on 54 other crystals with direct gaps over 1.2 eV, it missed the refractive index measured below the gap by 3% on average."}, "notes": ["The onsets share the error of HSE06's gap. In our tests on 44 magnetic insulators of 3d metals, HSE06 missed the measured gap, mostly an edge of absorption, by 0.7 eV on average, and was usually too wide.", "The remaining notes are on the crystal's structure and ground state.", "Without a U, the gap in r²SCAN+rVV10 of a compound with moments on an open d shell can be several times too narrow.", "r²SCAN+rVV10 can choose the wrong magnetic order, or give one to a crystal that really has none."], "caution": "Some of these results are doubtful; see the notes after them.", "structure": {"cell": {"a": 4.987, "b": 8.623, "c": 4.683, "beta": 110.46}, "sites": [["Cu", "4g", 0, 0.1665, 0], ["F", "4i", 0.2151, 0, 0.2333], ["F", "8j", 0.2444, 0.1796, 0.769]], "relaxed_in": "r²SCAN+rVV10", "starting_structure": "a calculated one from the Alexandria database"}, "values": {"refractive_index_at_long_wavelengths": 1.77, "electronic_permittivity": 3.12, "refractive_index_at_589_nm": 1.83, "refractive_index_at_589_nm_by_polarisation": {"perpendicular to the ab plane": 1.74, "along a": 1.88, "along b": 1.88}, "birefringence_at_long_wavelengths": 0.123, "birefringence_at_589_nm": 0.141, "abbe_number": 16, "onset_of_direct_absorption_at_1_per_μm_eV": 4.01, "onset_above_band_gap_eV": 0.19, "onset_of_direct_absorption_at_10_per_μm_eV": 4.25, "direct_absorption_at_589_nm_per_μm": 0, "efficiency_of_an_ideal_solar_cell_0.5_μm_thick_by_direct_absorption_percent": 0.1}, "ground_state": {"method": "r²SCAN+rVV10", "program": "dft", "energy_above_hull_meV_per_atom": 59, "magnetic_order": "antiferromagnetic"}, "notes_on_the_results": {"notes": ["Every transition is moved up by 2.04 eV, which makes the least direct gap 3.82 eV, as in HSE06. That is also its band gap.", "The transition across r²SCAN+rVV10's least direct gap is forbidden or nearly so: its Kane energy 2|p|²/m is under 0.01 eV. The first transition at that point whose mean Kane energy is 1 eV or more lies 2.01 eV higher.", "The polarisations' onsets lie close together: their spread, from where one reaches 1 per μm to where all do, is 0.07 eV.", "Up to 11 eV, the mean ε₂, smoothed by 0.1 eV, has peaks of 2.7 at 4.4 eV, 7.7 at 5.7 eV and 2.6 at 7.7 eV.", "The shift exceeds the gap that it corrects, so the strength of the absorption near the edge is uncertain. Where that absorption is strong, the index is uncertain too, even at long wavelengths. In a magnet one shift for all transitions is crude, and those within an ion's own shell, which colour many such crystals, are missing. Local fields would lower the index and the absorption most for light polarised perpendicular to its layers. In our tests on four layered semiconductors, that index less the one within the layers was 0.2 to 0.6 too high, so a large birefringence may be half the real one, and a small one many times too small or of the wrong sign.", "The remaining notes are on the crystal's structure and ground state.", "The crystal lies 59 meV per atom above another structure of this formula, one from our own calculations in space group R-3c."]}, "run_times": {"this_property": ["HSE06 single point with band energies (16 atoms, 45 k-points, bands at 8 k-points, spin-polarised): 24 s on 16 vCPUs (AMD EPYC).", "r²SCAN+rVV10 single point with independent-particle optics (16 atoms, 256 k-points, 124 bands, k·p interpolation between the k-points, spin-polarised): 32 s on 16 vCPUs (AMD EPYC).", "r²SCAN+rVV10 single point with independent-particle optics (16 atoms, 256 k-points, 1 k-point for the optics, 23 empty bands, spin-polarised): 31 s on 16 vCPUs (AMD EPYC).", "Together these used 23 vCPU-minutes."]}}